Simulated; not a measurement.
{"formula": "Pd8Bi2Sb", "space_group": "Immm", "property": "Bader charges", "method": {"name": "r²SCAN, with Bader's analysis of the density", "program": "our DFT code", "known_error": "In our tests on over 100 crystals, our DFT code's and VASP's mean charges of an element differed by 0.01 e in the median, and by about 0.3 e at most, in perchlorates, where our DFT code's match a calculation with all the electrons."}, "notes": ["A Bader charge is not an oxidation state: in a salt it's usually smaller, and in an alloy it also counts how the atoms share the space.", "Our own script averages the atoms' charges, and gives any maximum of the density on a bond between two like atoms of a non-metal or metalloid to those atoms.", "Electrons between the atoms, as in an electride, count as an atom's unless the density has a maximum there.", "The values leave out spin–orbit coupling."], "values": {"mean_charges_e": {"Pd": -0.22, "Bi": 0.58, "Sb": 0.6}, "mean_basin_volumes_Å3": {"Pd": 17.0, "Bi": 21.6, "Sb": 17.2}}, "structure": {"cell": {"a": 4.031, "b": 8.109, "c": 12.008}, "sites": [["Pd", "4g", 0, 0.2388, 0], ["Pd", "4i", 0, 0, 0.1723], ["Pd", "8l", 0, 0.2527, 0.3368], ["Bi", "4j", 0.5, 0, 0.3454], ["Sb", "2b", 0, 0.5, 0.5]], "relaxed_in": "r²SCAN", "starting_structure": "a calculated one from the Alexandria database"}, "ground_state": {"method": "r²SCAN", "program": "our DFT code", "energy_above_hull_meV_per_atom": 37, "magnetic_order": "none"}, "notes_on_the_results": {"notes": ["The remaining notes are on the crystal's structure and ground state.", "Another structure of this formula, one from Alexandria in space group C2/m, lies 9 meV per atom below the crystal."]}, "run_times": {"this_property": ["Our DFT code, r²SCAN single point with Bader charges (11 atoms, 432 k-points): 66 s on 4 vCPUs (Intel Xeon)."]}}